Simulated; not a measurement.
{"formula": "Mg4Ir7As6", "space_group": "Im-3m", "property": "Bader charges", "method": {"name": "r²SCAN, with Bader's analysis of the density", "program": "our DFT code", "known_error": "In our tests on over 100 crystals, our DFT code's and VASP's mean charges of an element differed by 0.01 e in the median, and by about 0.3 e at most, in perchlorates, where our DFT code's match a calculation with all the electrons."}, "notes": ["Sites are numbered by element in the order of the structure's list, and are given only where an element's atoms differ by 0.05 e or more.", "A Bader charge is not an oxidation state: in a salt it's usually smaller, and in an alloy it also counts how the atoms share the space.", "Our own script averages the atoms' charges, and gives any maximum of the density on a bond between two like atoms of a non-metal or metalloid to those atoms.", "Electrons between the atoms, as in an electride, count as an atom's unless the density has a maximum there.", "The values leave out spin–orbit coupling."], "values": {"mean_charges_e": {"Mg": 1.68, "Ir": -0.76, "As": -0.23}, "charges_of_unlike_sites_e": {"Ir1": -0.35, "Ir2": -0.83}, "mean_basin_volumes_Å3": {"Mg": 5.5, "Ir": 19.9, "As": 17.6}}, "structure": {"cell": {"a": 8.116}, "sites": [["Mg", "8c", 0.25, 0.25, 0.25], ["Ir", "2a", 0, 0, 0], ["Ir", "12d", 0.25, 0, 0.5], ["As", "12e", 0.3145, 0, 0]], "relaxed_in": "r²SCAN", "starting_structure": "a measured one from the Crystallography Open Database"}, "ground_state": {"method": "r²SCAN", "program": "our DFT code", "energy_above_hull_meV_per_atom": 6, "magnetic_order": "none"}, "run_times": {"this_property": ["Our DFT code, r²SCAN single point with Bader charges (17 atoms, 7×7×7 k-mesh): 25 s on 4 vCPUs (AMD EPYC)."]}}